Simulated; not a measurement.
{"formula": "Ca2SnMoO6", "space_group": "P2_1/c", "property": "Mössbauer parameters", "of": {"nucleus": "119Sn"}, "method": {"name": "r²SCAN", "program": "dft", "known_error": "In our tests its isomer shifts missed 27 measured ones by 0.12 mm/s on average, and its splittings were typically a quarter off, and too large for tin(II)."}, "notes": ["The parameters are for atoms at rest. Velocities are for the γ ray of 23.87 keV. The splitting has the sign of eQVzz, for the excited level's tabulated quadrupole moment Q of −132 mb (Stone, IAEA, INDC(NDS)-0833, 2021).", "The hyperfine field rests on the calculated magnetic order, leaves out its orbital and dipolar parts, and isn't given as a value. At Sb in Pd₂MnSb it was 15% too large (Phys. Rev. C 13, OSTI 7362589).", "The isomer shift is against CaSnO₃ or SnO₂, from the density at the nucleus by a straight line that is fitted to the measured shifts of 27 sites. How well it ranks similar crystals hasn't been tested.", "Spin–orbit coupling is left out, which can move the gradients at and beside Sn. In our tests it moved some heavy elements' by next to nothing, and Bi's in Bi₂Se₃ by over half.", "The gradients are those of the magnetic state, whose order, uneven filling of the orbitals or slight distortion can give a site a gradient or an asymmetry that the structure's symmetry forbids.", "The remaining notes are on the crystal's structure and ground state.", "r²SCAN can choose the wrong magnetic order, or give one to a crystal that really has none."], "caution": "The crystal's structure or ground state is in some doubt; see the notes after the results.", "values": {"sites": {"Sn": {"isomer_shift_mm_per_s": 0.17, "quadrupole_splitting_mm_per_s": 0.5, "Vzz_1e21_V_per_m2": -5.77, "asymmetry": 0.54, "Vzz_axis": "towards a neighbouring O", "contact_hyperfine_field_T": null}}}, "structure": {"cell": {"a": 5.463, "b": 5.714, "c": 9.493, "beta": 124.65}, "sites": [["Ca", "4e", 0.2653, 0.0546, 0.7497], ["Sn", "2a", 0, 0, 0], ["Mo", "2d", 0.5, 0, 0.5], ["O", "4e", 0.1536, 0.0389, 0.2548], ["O", "4e", 0.2519, 0.6975, 0.05], ["O", "4e", 0.3552, 0.1972, 0.0544]], "relaxed_in": "r²SCAN", "starting_structure": "a calculated one from the Alexandria database"}, "ground_state": {"method": "r²SCAN", "program": "dft", "energy_above_hull_meV_per_atom": 87, "magnetic_order": "ferromagnetic"}, "notes_on_the_results": {"notes": ["At Sn the calculation gives a contact hyperfine field of +49.5 T, counted as positive along the crystal's net spin moment.", "By Löwdin's projections, Sn's valence shell holds 0.81 s and 1.52 p electrons, of which the p orbital along the axis of Vzz holds 0.51 electrons, and the two across it 0.51 each on average. These counts move charge from anions to cations, so they compare only between sites with like neighbours, and to about 0.03 electron. In our tests an imbalance of under 0.2 electron followed the gradient poorly. In a few test crystals an s electron was worth about +3.6 mm/s of shift, and a p electron −0.4.", "The remaining notes are on the crystal's structure and ground state.", "Without a U, the gap in r²SCAN of a compound with moments on an open d shell can be several times too narrow."]}, "run_times": {"this_property": ["r²SCAN single point with electric field gradients (20 atoms, 192 k-points, spin-polarised): 33 s on 16 vCPUs (AMD EPYC).", "r²SCAN single point (20 atoms, 192 k-points, spin-polarised): 40 s on 16 vCPUs (AMD EPYC).", "Together these used 19 vCPU-minutes."]}}